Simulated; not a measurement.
{"formula": "CaNi2B", "space_group": "P6_222", "property": "orbital make-up of the electronic states", "method": {"name": "r²SCAN, with Löwdin's projections of the states", "program": "our DFT code", "known_error": "In our tests on 61 crystals, our DFT code and VASP agreed within 0.05 eV on a centre and 1 point on a share nine times in ten, but another choice of orbitals often changes a share by 10 to 60% of itself, and typically moves a centre by 0.1 eV, or by 0.3 for an early metal's d and 0.7 for a metal's p."}, "notes": ["Our DFT code projects the states on free atoms' orbitals, made orthogonal by Löwdin's method, and our own script averages over energy, so counts and shares are approximate.", "A shell's centre is the mean energy of the middle 80% of its filled states, over all its element's atoms, and its marks are the means around their 10% and 90% points. Its count includes its share of the bonds, so a formally empty shell has one too.", "Energies are from the Fermi level, and states are counted down to −12 eV, or −17 for B 2p. A shell may have gaps between its marks, so its centre is a mean and needn't be a level. Weight in a distant band can pull a mark far out, and the centre too.", "Densities of states are of both spins, and are converged to about 5%, except beside narrow peaks and in dips. Those at the Fermi level are averaged over about 0.1 eV, so beside a steep edge they take in its tail.", "The rest of the states lies in shells that aren't named, such as most elements' outer s, or in no orbital, as between the atoms. Most metals' empty p shells aren't projected on, so their neighbours' counts and shares take in part of that weight.", "The empty d shell of Ca is projected on for the shares, and not for the counts.", "The d shell of Ca is wide enough to take in part of the neighbours' states, so its weight at the Fermi level can be too high."], "structure": {"cell": {"a": 5.288, "c": 6.543}, "sites": [["Ca", "3c", 0.5, 0, 0], ["Ni", "6i", 0.1339, 0.2678, 0], ["B", "3d", 0.5, 0, 0.5]], "relaxed_in": "r²SCAN", "starting_structure": "a calculated one from the Alexandria database"}, "values": {"filled_shells": {"Ni 3d": {"electrons_per_atom": 8.9, "centre_eV": -1.98, "lower_mark_eV": -3.6, "upper_mark_eV": -1.0}, "B 2p": {"electrons_per_atom": 2.8, "centre_eV": -3.11, "lower_mark_eV": -4.8, "upper_mark_eV": -0.7}}, "states_at_the_fermi_level_per_eV_per_atom": 0.49, "mean_states_per_eV_per_atom_in_ranges_from_the_fermi_level": {"−1.5 to 0 eV": 1.29, "−0.3 to 0 eV": 0.48, "0 to 0.3 eV": 0.39, "0 to 1.5 eV": 0.4}, "shares_at_the_fermi_level_percent": {"Ni 3d": 54, "B 2p": 22, "Ca 3d": 10, "the rest": 15}, "states_at_the_fermi_level_per_eV_per_atom_of_its_element": {"Ca 3d": 0.2, "Ni 3d": 0.53, "B 2p": 0.43}}, "ground_state": {"method": "r²SCAN", "program": "our DFT code", "energy_above_hull_meV_per_atom": 83, "magnetic_order": "none"}, "notes_on_the_results": {"notes": ["Within 1.5 eV of the Fermi level the density of states, per eV and atom and averaged over about 0.1 eV, is highest (3.05) at −1.25 eV. It stays above half of that from −1.53 to −0.93 eV, which reaches beyond those 1.5 eV. Within 1.5 eV of the Fermi level it is lowest (0.29) at the upper end of that range."]}, "run_times": {"this_property": ["Our DFT code, r²SCAN single point with density of states, 2 runs (12 atoms, 384 k-points, 1,960-point k-mesh for the density of states): 16 to 20 s each on 16 vCPUs (AMD EPYC).", "Of these, the runs added for the analysis of the shells (methods run: r²SCAN) used 4.3 vCPU-minutes.", "Of these, the runs added for the analysis of the Fermi level (methods run: r²SCAN) used 5.3 vCPU-minutes.", "A calculation may also rest on runs that weren't added for it."]}}